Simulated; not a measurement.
{"formula": "C16H12N2O8Zn", "space_group": "Fdd2", "property": "refractive index and optical absorption", "method": {"name": "r²SCAN+rVV10 by independent particles, moved to HSE06's gap, without excitons, local fields, phonons or spin–orbit coupling", "program": "dft", "known_error": "In our tests on 54 crystals with direct gaps over 1.2 eV, it missed the refractive index measured below the gap by 3% on average, while Abbe numbers were about a quarter too high, and absorption near the edge was often only half the measured."}, "notes": ["Local fields, which are strong in a molecule or a molecular ion, would lower the index most along its bonds, and can halve the birefringence, though they hardly changed a carbonate's.", "The remaining notes are on the crystal's structure and ground state.", "The gap in r²SCAN+rVV10 is typically 20 to 30% too narrow, by our tests."], "values": {"refractive_index_at_long_wavelengths": 1.74, "electronic_permittivity": 3.04, "refractive_index_at_589_nm": 1.79, "refractive_index_at_589_nm_by_polarisation": {"along a": 1.53, "along b": 1.91, "along c": 1.89}, "birefringence_at_long_wavelengths": 0.333, "birefringence_at_589_nm": 0.373, "abbe_number": 23, "onset_of_direct_absorption_at_1_per_μm_eV": 4.23, "onset_above_band_gap_eV": 0.05, "onset_of_direct_absorption_at_10_per_μm_eV": 4.35, "direct_absorption_at_589_nm_per_μm": 0, "efficiency_of_an_ideal_solar_cell_0.5_μm_thick_by_direct_absorption_percent": 0.0}, "structure": {"cell": {"a": 12.28, "b": 34.5, "c": 7.14}, "sites": [["N", "16b", 0.0591, 0.1738, 0.0018], ["H", "16b", -0.0035, 0.2685, 0.4813], ["H", "16b", 0.0047, 0.2111, 0.211], ["H", "16b", 0.0391, 0.1515, 0.2687], ["H", "16b", 0.0765, 0.069, 0.8217], ["H", "16b", 0.0879, 0.125, 0.6005], ["H", "16b", 0.1289, 0.2256, 0.1019], ["Zn", "8a", 0, 0, 0.3109], ["C", "16b", 0.0481, 0.2134, 0.0792], ["C", "16b", 0.0536, 0.074, 0.2046], ["C", "16b", 0.0513, 0.144, 0.1229], ["C", "16b", 0.0585, 0.106, 0.0623], ["C", "16b", 0.0715, 0.0986, 0.8718], ["C", "16b", 0.0736, 0.1672, 0.8162], ["C", "16b", 0.079, 0.1295, 0.7496], ["C", "16b", 0.0895, 0.1999, 0.6778], ["O", "16b", 0.0464, 0.0399, 0.1346], ["O", "16b", 0.0531, 0.1949, 0.5188], ["O", "16b", 0.0581, 0.0822, 0.373], ["O", "16b", 0.1048, 0.4784, 0.9877]], "relaxed_in": "r²SCAN+rVV10", "starting_structure": "a measured one from the Crystallography Open Database"}, "ground_state": {"method": "r²SCAN+rVV10", "program": "dft", "energy_above_hull_meV_per_atom": 218, "magnetic_order": "none"}, "notes_on_the_results": {"notes": ["Every transition is moved up by 1.18 eV, which makes the least direct gap 4.23 eV, as in HSE06. The band gap in HSE06 is 4.18 eV, and without phonons nothing is absorbed between the two.", "The transition across r²SCAN+rVV10's least direct gap, at Γ, is weak: its Kane energy 2|p|²/m is 0.15 eV, as a mean over polarisations (0.03 along a, 0.42 along b and 0.01 along c). Several states lie at each end, and the Kane energy is summed over those at one end. The first transition at that point whose mean Kane energy is 1 eV or more lies 1.25 eV higher.", "The polarisations' onsets lie close together: their spread, from where one reaches 1 per μm to where all do, is 0.03 eV.", "Up to 11 eV, the mean ε₂, smoothed by 0.1 eV, has 7 peaks, of which the lowest in energy and the most prominent are 2.1 at 4.5 eV, 3.0 at 5.6 eV, 4.5 at 6.4 eV and 2.4 at 7.0 eV.", "The onsets share the error of HSE06's gap. In our tests on crystals other than halides to which it gave 4 to 6 eV, HSE06 missed 14 measured band gaps by 0.4 eV on average, nearly always too narrow, and 28 edges of absorption by as much, either way."]}, "run_times": {"this_property": ["HSE06 single point with band energies (78 atoms, 15 k-points, bands at 4 k-points): 56 s on 32 vCPUs (AMD EPYC).", "r²SCAN+rVV10 single point with independent-particle optics (78 atoms, 24 k-points, 12-point k-mesh for the optics, 331 bands, k·p interpolation between the k-points): 57 s on 16 vCPUs (AMD EPYC).", "r²SCAN+rVV10 single point with independent-particle optics (78 atoms, 24 k-points, 1 k-point for the optics, 108 empty bands): 77 s on 16 vCPUs (AMD EPYC).", "Together these used 66 vCPU-minutes."]}}